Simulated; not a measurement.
{"material": "amorphous Zr₀.₇La₀.₃O₁.₈₅ on GaN", "family": "amorphous insulators on GaN and silicon carbide", "design": {"channel": "GaN", "host": "Zr", "guest": "La", "share": 0.3, "nitrogen": 0}, "what": "one cell of amorphous Zr₀.₇La₀.₃O₁.₈₅", "formula": "La10Zr24O63", "method": "Quenched from the melt with the learned potential PET-MAD, which also gave the vibrations, and relaxed with its cell in r²SCAN (our DFT code). The gap with vibrations is from one snapshot, so its difference from the gap at rest is noisy. A gap is at Γ. It passes over one filled level for every 20 anions, and up to as many empty ones that are spread over fewer than ten atoms. The optical permittivity is from r²SCAN in VASP.", "check_against_measurements": {"summary": "Barriers for holes were compared with 18 photoemission values from three groups, mostly of simple oxides on GaN. A change of insulator within one group's values was 0.63 eV off, against 1.03 eV for predicting no change, but among the metal oxides alone it was hardly better than predicting no change. Barriers for electrons failed the same check (1.6 eV off, no better than no change), and oxynitrides, the interface's own dipole and the other properties are unchecked.", "properties": {"barrier for holes": {"bar": "missed, with an error in a change of 0.63 eV, where 0.5 was allowed and predicting no change gives 1.03", "least_change_taken_as_resolved": "0.65 eV"}}, "failed": {"barrier for electrons": "an error in a change of 1.63 eV, against a bar of 0.50 and 1.60 for predicting no change"}}, "known_limit": "Against 12 measured cases on GaN and SiC, ten of this method's conduction edges were within about 0.8 eV, as often high as low. MgO's was about 3 eV too low, and that of an oxide of Al and Ti 1.5 eV too high. So a change in the barrier for electrons between insulators was no better than predicting none.", "caveats": ["By our own rule, a cell is partly crystallised if its cations' strongest Bragg peak is over half a perfect crystal's. Glassy ones have 0.15 to 0.4 of it, and some lie between.", "The hybrid's gaps of these glasses can miss those of real films by about 2 eV either way. Silica's is 9.9 eV against a measured 8.9 (Afanas'ev and Stesmans, 2000), and MgO's barriers on GaN are 2.3 eV for holes and 0.1 for electrons, against a measured 1.2 and 2.8 (Supardan and colleagues, 2019)."], "quench_ps": 14.7, "partly_crystallised": false, "density_g_cm3": 5.135, "optical_permittivity_zz": 4.015, "gap_ev": {"r2scan": 4.426, "hse06": 5.494, "dielectric_dependent_pbe0": 6.246, "dielectric_dependent_pbe0_with_vibrations": 5.833}, "cations": {"La": {"anions_around": 7.2, "median_bond_angstrom": 2.497}, "Zr": {"anions_around": 5.708, "median_bond_angstrom": 2.084}}, "largest_force_left_ev_angstrom": 0.042, "structure_from_learned_potential": {"lattice_angstrom": [[11.406, 0.0, 0.0], [0.0, 11.406, 0.0], [0.0, 0.0, 11.406]], "sites_fractional": [["O", 0.0423, 0.7196, 0.8154], ["La", 0.9154, 0.0831, 0.9984], ["La", 0.257, 0.4221, 0.3538], ["La", 0.5173, 0.1712, 0.4984], ["O", 0.9829, 0.8023, 0.5075], ["O", 0.0075, 0.3339, 0.3132], ["O", 0.4518, 0.7806, 0.3441], ["Zr", 0.6979, 0.8533, 0.0211], ["O", 0.5685, 0.3757, 0.5155], ["Zr", 0.3587, 0.4532, 0.9224], ["O", 0.3971, 0.7356, 0.802], ["O", 0.2054, 0.7519, 0.9678], ["La", 0.6116, 0.3417, 0.9884], ["O", 0.8086, 0.9802, 0.6274], ["O", 0.4409, 0.3263, 0.2916], ["O", 0.0893, 0.9517, 0.9621], ["O", 0.3739, 0.5547, 0.4936], ["Zr", 0.8934, 0.1391, 0.5602], ["O", 0.038, 0.2613, 0.9527], ["O", 0.9996, 0.1581, 0.1679], ["O", 0.6376, 0.4537, 0.1602], ["La", 0.8367, 0.556, 0.1687], ["O", 0.0647, 0.0696, 0.5782], ["Zr", 0.883, 0.6089, 0.8103], ["O", 0.3933, 0.2997, 0.9986], ["Zr", 0.5059, 0.6725, 0.4782], ["Zr", 0.3813, 0.2101, 0.1588], ["O", 0.2528, 0.6162, 0.2728], ["O", 0.7237, 0.1968, 0.5979], ["Zr", 0.5626, 0.6412, 0.8136], ["O", 0.199, 0.5337, 0.9304], ["O", 0.6874, 0.7539, 0.4802], ["O", 0.3386, 0.0409, 0.5969], ["O", 0.9488, 0.4517, 0.7873], ["Zr", 0.2669, 0.9266, 0.9986], ["Zr", 0.221, 0.1709, 0.5973], ["O", 0.8468, 0.738, 0.69], ["O", 0.5728, 0.0233, 0.679], ["O", 0.6385, 0.7837, 0.8729], ["Zr", 0.3697, 0.9139, 0.2638], ["O", 0.171, 0.2648, 0.735], ["O", 0.9149, 0.6136, 0.3639], ["O", 0.7295, 0.0124, 0.9152], ["Zr", 0.845, 0.6901, 0.5149], ["Zr", 0.0549, 0.3272, 0.1174], ["Zr", 0.6539, 0.9139, 0.5561], ["Zr", 0.2015, 0.6111, 0.1016], ["O", 0.2192, 0.8207, 0.6842], ["O", 0.3554, 0.8164, 0.1176], ["Zr", 0.0105, 0.2909, 0.781], ["O", 0.213, 0.9114, 0.3348], ["O", 0.8734, 0.8808, 0.0419], ["O", 0.718, 0.5429, 0.824], ["O", 0.6644, 0.222, 0.3285], ["O", 0.3546, 0.9744, 0.8618], ["Zr", 0.3791, 0.9015, 0.703], ["Zr", 0.6076, 0.3994, 0.3301], ["O", 0.5035, 0.5601, 0.9568], ["O", 0.7038, 0.2576, 0.8318], ["O", 0.8671, 0.348, 0.117], ["O", 0.5801, 0.5756, 0.3509], ["O", 0.5842, 0.9191, 0.1415], ["O", 0.4985, 0.4067, 0.791], ["La", 0.0098, 0.885, 0.6831], ["Zr", 0.2273, 0.6743, 0.8017], ["Zr", 0.6225, 0.0684, 0.2296], ["O", 0.4407, 0.0812, 0.2969], ["O", 0.2013, 0.2258, 0.4351], ["O", 0.3639, 0.2885, 0.583], ["O", 0.6298, 0.0033, 0.4163], ["O", 0.907, 0.1243, 0.3896], ["O", 0.7791, 0.103, 0.162], ["O", 0.1088, 0.5181, 0.4623], ["O", 0.793, 0.4041, 0.3513], ["O", 0.2155, 0.2795, 0.1899], ["O", 0.5525, 0.1813, 0.1098], ["Zr", 0.0146, 0.7847, 0.998], ["La", 0.1107, 0.0966, 0.3205], ["La", 0.7127, 0.3965, 0.6665], ["Zr", 0.7163, 0.0968, 0.7648], ["O", 0.9485, 0.3072, 0.5854], ["O", 0.9081, 0.139, 0.7678], ["O", 0.6948, 0.7008, 0.1129], ["O", 0.4959, 0.8235, 0.589], ["O", 0.5571, 0.5854, 0.6393], ["O", 0.291, 0.0471, 0.1276], ["Zr", 0.8432, 0.2424, 0.2644], ["La", 0.5046, 0.6465, 0.1642], ["O", 0.847, 0.5269, 0.5758], ["La", 0.1117, 0.7179, 0.367], ["O", 0.3487, 0.5127, 0.0982], ["Zr", 0.9561, 0.4401, 0.4488], ["Zr", 0.4217, 0.4468, 0.6313], ["O", 0.0687, 0.5006, 0.1415], ["O", 0.0686, 0.7392, 0.157], ["O", 0.3032, 0.523, 0.7416], ["O", 0.9005, 0.6437, 0.9814]]}, "structure_after_r2scan": {"lattice_angstrom": [[11.48, -0.121, -0.083], [-0.121, 11.479, 0.177], [-0.083, 0.177, 11.26]], "sites_fractional": [["O", 0.0468, 0.7176, 0.8078], ["La", 0.9216, 0.0821, 0.0059], ["La", 0.2547, 0.4051, 0.3693], ["La", 0.5127, 0.1689, 0.4945], ["O", 0.9843, 0.8131, 0.4873], ["O", 0.0037, 0.3463, 0.3144], ["O", 0.445, 0.7799, 0.3439], ["Zr", 0.7094, 0.8524, 0.0247], ["O", 0.5652, 0.3725, 0.5193], ["Zr", 0.3643, 0.4596, 0.9212], ["O", 0.4011, 0.7425, 0.8088], ["O", 0.206, 0.7518, 0.9654], ["La", 0.611, 0.3379, 0.9911], ["O", 0.8079, 0.985, 0.6416], ["O", 0.4405, 0.3188, 0.2993], ["O", 0.0894, 0.9498, 0.9493], ["O", 0.3741, 0.5565, 0.4911], ["Zr", 0.8868, 0.1452, 0.573], ["O", 0.0412, 0.2595, 0.9601], ["O", 0.0005, 0.1573, 0.1847], ["O", 0.6355, 0.4547, 0.1604], ["La", 0.8401, 0.5506, 0.1609], ["O", 0.0597, 0.0696, 0.5787], ["Zr", 0.8854, 0.6107, 0.799], ["O", 0.396, 0.3092, 0.0072], ["Zr", 0.507, 0.6727, 0.4761], ["Zr", 0.3768, 0.2105, 0.1629], ["O", 0.24, 0.5892, 0.2686], ["O", 0.7197, 0.1971, 0.602], ["Zr", 0.5681, 0.6507, 0.8078], ["O", 0.2004, 0.5314, 0.9231], ["O", 0.6891, 0.7603, 0.4747], ["O", 0.3428, 0.0486, 0.5981], ["O", 0.9452, 0.4516, 0.7937], ["Zr", 0.2667, 0.9298, 0.995], ["Zr", 0.2207, 0.17, 0.5938], ["O", 0.8522, 0.746, 0.6765], ["O", 0.5705, 0.017, 0.6838], ["O", 0.648, 0.789, 0.8707], ["Zr", 0.3637, 0.9151, 0.2646], ["O", 0.1669, 0.2625, 0.729], ["O", 0.9195, 0.6124, 0.3594], ["O", 0.7378, 0.0138, 0.9245], ["Zr", 0.8469, 0.6972, 0.5014], ["Zr", 0.0562, 0.3249, 0.1259], ["Zr", 0.6581, 0.9114, 0.5629], ["Zr", 0.1956, 0.6029, 0.0946], ["O", 0.2263, 0.8245, 0.6796], ["O", 0.3562, 0.8242, 0.1162], ["Zr", 0.013, 0.296, 0.7869], ["O", 0.2104, 0.8989, 0.3383], ["O", 0.8839, 0.8799, 0.0533], ["O", 0.7197, 0.5497, 0.8147], ["O", 0.6599, 0.2229, 0.3252], ["O", 0.3585, 0.9791, 0.8598], ["Zr", 0.3896, 0.9051, 0.7048], ["Zr", 0.6061, 0.4007, 0.3304], ["O", 0.5179, 0.557, 0.9469], ["O", 0.6984, 0.2547, 0.8341], ["O", 0.8584, 0.3429, 0.1156], ["O", 0.5781, 0.5756, 0.3507], ["O", 0.5958, 0.9139, 0.143], ["O", 0.4937, 0.392, 0.79], ["La", 0.0159, 0.8831, 0.6755], ["Zr", 0.2321, 0.6781, 0.7995], ["Zr", 0.6215, 0.0649, 0.2304], ["O", 0.4414, 0.0753, 0.3005], ["O", 0.1944, 0.1973, 0.4207], ["O", 0.3454, 0.3011, 0.5609], ["O", 0.6301, 0.0046, 0.4222], ["O", 0.8918, 0.1248, 0.4013], ["O", 0.7781, 0.1037, 0.1671], ["O", 0.1088, 0.513, 0.4748], ["O", 0.7889, 0.4031, 0.3571], ["O", 0.2225, 0.3024, 0.1806], ["O", 0.5445, 0.1748, 0.1095], ["Zr", 0.0169, 0.7843, 0.9945], ["La", 0.0796, 0.0569, 0.3473], ["La", 0.712, 0.3975, 0.6682], ["Zr", 0.7115, 0.0966, 0.7714], ["O", 0.9434, 0.3125, 0.5909], ["O", 0.9059, 0.1489, 0.7757], ["O", 0.7016, 0.6983, 0.1161], ["O", 0.5034, 0.8168, 0.5969], ["O", 0.5588, 0.5817, 0.6374], ["O", 0.2879, 0.0486, 0.1254], ["Zr", 0.838, 0.2442, 0.2682], ["La", 0.509, 0.6547, 0.1608], ["O", 0.8507, 0.537, 0.579], ["La", 0.1218, 0.7037, 0.3688], ["O", 0.357, 0.5353, 0.0856], ["Zr", 0.9529, 0.4442, 0.4531], ["Zr", 0.4229, 0.4454, 0.6314], ["O", 0.0526, 0.4994, 0.1171], ["O", 0.0744, 0.7336, 0.1539], ["O", 0.3166, 0.5327, 0.7408], ["O", 0.8938, 0.6545, 0.9704]]}, "run_times": ["r²SCAN and HSE06 on the channel's crystal in our DFT code (4 atoms): 11 s on 16 vCPUs (Intel Xeon).", "melt, quench and vibrations of the glass with PET-MAD, 6 runs (97 atoms): 1,274 to 2,112 s each on 4 vCPUs (AMD EPYC, Intel Xeon).", "r²SCAN relaxation of the glass in our DFT code, 6 runs (97 atoms): 145 to 419 s each on 16 vCPUs (AMD EPYC).", "levels of the glass in our DFT code, once with HSE06 and twice with dielectric-dependent PBE0, 6 runs (97 atoms): 240 to 477 s each on 16 vCPUs (AMD EPYC, Intel Xeon).", "melt and quench of the insulator on the channel with PET-MAD, 10 runs (274 atoms): 848 to 3,714 s each on 16 vCPUs (AMD EPYC).", "r²SCAN relaxation of the stack in our DFT code, 10 runs (364 atoms): 398 to 712 s each on 16 vCPUs (Intel Xeon)."]}